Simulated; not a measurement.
{"formula": "K2AsH", "space_group": "Cmcm", "property": "band gap", "method": {"name": "HSE06, without phonons or spin–orbit coupling, but for the values that name the coupling", "program": "dft", "known_error": "In our tests on 150 semiconductors to which it gave 1 to 4 eV, HSE06 missed the measured gap by 0.3 eV on average, and was up to about 1 eV too narrow in ionic ones."}, "notes": ["Coordinates of k are in the reciprocal axes of the conventional cell."], "values": {"band_gap_eV": 1.9, "gap_type": "direct", "valence_top_at": "Γ", "conduction_bottom_at": "Γ", "least_direct_gap_eV": 1.9, "band_gap_with_spin_orbit_eV": 1.9}, "structure": {"cell": {"a": 8.081, "b": 7.527, "c": 8.075}, "sites": [["K", "8e", 0.2485, 0, 0], ["As", "4c", 0, 0.255, 0.25], ["H", "4c", 0, 0.0501, 0.25]], "relaxed_in": "r²SCAN+rVV10", "starting_structure": "a calculated one from the Alexandria database"}, "ground_state": {"method": "r²SCAN+rVV10", "program": "dft", "energy_above_hull_meV_per_atom": 0, "band_gap_eV": 1.43, "magnetic_order": "none"}, "notes_on_the_results": {"notes": ["The valence bands are as high at the zone-boundary point k = (1, 0, 0), to within 0.01 eV.", "Spin–orbit coupling doesn't change the gap in r²SCAN on this structure, and so is taken not to change HSE06's."]}, "run_times": {"this_property": ["HSE06 single point with band energies (8 atoms, 64 k-points, bands at 1 k-point): 10 s on 16 vCPUs (Intel Xeon).", "r²SCAN single point, 2 runs (8 atoms): 4 s (32 k-points) and 11 s (150 k-points) on 4 vCPUs (AMD EPYC).", "r²SCAN single point with band energies, 2 runs (8 atoms, 32 k-points): 5 s (bands at 17 k-points) and 8 s (bands at 69 k-points) on 4 vCPUs (AMD EPYC).", "r²SCAN+SOC single point with band energies (8 atoms, 32 k-points, with a search for the band edges over many further k-points): 10 s on 16 vCPUs (AMD EPYC).", "Together these used 7.2 vCPU-minutes.", "Of these, the runs added for a study of the band edges with spin–orbit coupling (methods run: r²SCAN, r²SCAN+SOC) used 4.5 vCPU-minutes.", "A calculation may also rest on runs that weren't added for it."]}}